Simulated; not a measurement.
{"formula": "FeCm2SbO7", "space_group": "Imma", "property": "effective masses", "method": {"name": "r²SCAN+U without spin–orbit coupling or phonons, as the bare bands' conductivity masses, averaged over each edge's carriers at 300 K", "program": "The DFT code and BoltzTraP2 26.3.1", "known_error": "We have no test on magnets or on f bands, whose masses depend strongly on the functional and the U."}, "notes": ["A carrier's mass is the harmonic mean over directions.", "The distance to the next band is the least at one k-point, among the states within 0.1 eV of the edge.", "The masses are averaged over magnetic domains.", "The moments are held in their order, which a real crystal may have lost at 300 K. Another order, even of nearly the same energy, can halve or double a heavy mass.", "These masses can depend strongly on the U, and with the same U two codes differed by a quarter in one of our tests. Real carriers in such a crystal may hop as small polarons, which are left out.", "In reality an actinide's 5f bands are much changed by spin–orbit coupling and by correlation, which are left out, so the figures for any edge that is made of them are only a rough guide.", "Coordinates of k are in the reciprocal axes of the conventional cell.", "The remaining notes are on the crystal's structure and ground state.", "Nearly all the compounds of Cm from which the hull is built are copies of like elements' compounds, so a missing competing phase is likelier than usual.", "In our tests on oxides, the gap in r²SCAN with a U missed measured ones by 0.5 eV on average, and was about as often too wide as too narrow.", "With spin–orbit coupling a gap in r²SCAN+U is usually too narrow, so it needn't be nearer the real one than the gap without.", "r²SCAN+U can choose the wrong magnetic order, or give one to a crystal that really has none."], "structure": {"cell": {"a": 7.334, "b": 7.429, "c": 10.406}, "sites": [["Fe", "4c", 0.25, 0.25, 0.25], ["Cm", "4a", 0, 0, 0], ["Cm", "4d", 0.25, 0.25, 0.75], ["Sb", "4b", 0, 0, 0.5], ["O", "4e", 0, 0.25, 0.1671], ["O", "4e", 0, 0.25, 0.5748], ["O", "4e", 0, 0.25, 0.8738], ["O", "16j", 0.1992, 0.0395, 0.3752]], "relaxed_in": "r²SCAN+U (U = 2.5 eV on Fe)", "starting_structure": "a guess, made by putting other elements into another crystal's structure, with its cell estimated from like compounds, by learned potentials and a fit to DFT's volumes"}, "values": {"electron_mass_mₑ": 2.4, "electron_masses_by_direction_mₑ": {"along c": 2.0, "along a": 2.4, "along b": 2.7}, "electron_density_of_states_mass_mₑ": 1.7, "effective_density_of_conduction_states_at_300_K_per_cm3": 5.7e+19, "conduction_bottom_at": "Γ", "distance_to_the_next_conduction_band_of_its_spin_eV": 0.28, "hole_mass_mₑ": 2.5, "hole_masses_by_direction_mₑ": {"along a": 2.0, "along c": 2.5, "along b": 3.6}, "hole_density_of_states_mass_mₑ": 4.7, "effective_density_of_valence_states_at_300_K_per_cm3": 2.6e+20, "valence_top_at": "near k = (0.35, 0.59, 0.27)", "distance_to_the_next_valence_band_of_its_spin_eV": 0.27}, "ground_state": {"method": "r²SCAN+U", "program": "dft", "energy_above_hull_meV_per_atom": 1, "magnetic_order": "antiferromagnetic"}, "run_times": {"this_property": ["r²SCAN+U single point with band energies, 6 runs (22 atoms, 5×5×5 k-mesh, spin-polarised): from 1.8 min (bands at 1 k-point) to 5.0 min (bands at 320 k-points) on 16 vCPUs (Intel Xeon), summing to 20 min.", "BoltzTraP2, band interpolation and Boltzmann transport (22 atoms, 10 bands, 615 irreducible k-points): 12 s on 4 vCPUs (AMD EPYC).", "Together these used 5.3 vCPU-hours."]}}